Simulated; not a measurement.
{"molecule": "MoCl5", "what": "How molybdenum pentachloride ionises, takes up an electron and breaks into ions, in the gas", "formula": "Cl5Mo", "about": "Each species is calculated as one molecule in vacuum, in its lowest form found. Molecules are chosen to fill series, and some have never been made.", "series": ["The ions of MCl5, in the gas", "The ions of MoCl4X, in the gas", "The ions of MoX5, in the gas", "The ions of MoH₅₋ₙClₙ, in the gas", "The ions of MoMe₅₋ₙClₙ, in the gas", "The ions of MoF₅₋ₙClₙ, in the gas", "The ions of MoClₙ, in the gas", "The ions of MoCl₅₋ₙBrₙ, in the gas", "The ions of MoCl₅₋ₙIₙ, in the gas", "Ions by the loss of Cl from MCl5, in the gas", "Ions by the loss of Cl from MoCl4X, in the gas", "Ions by the loss of X from MoCl4X, in the gas", "Ions by the loss of X from MoX5, in the gas", "Ions by the loss of Cl from MoH₅₋ₙClₙ, in the gas", "Ions by the loss of Cl from MoF₅₋ₙClₙ, in the gas", "Ions by the loss of Cl from MoClₙ, in the gas", "Ions by the loss of Cl from MoCl₅₋ₙBrₙ, in the gas"], "method": {"program": "PySCF 2.15.1, with density fitting. Our own code converges most of its orbitals, by direct minimisation, moves the atoms, and does some of its sums in a faster order.", "structures": "Relaxed in ωB97X-D3(BJ) and def2-TZVP (def2-SVP on C and H past 12 atoms), with core potentials beyond Kr, and with diffuse s and p functions for an anion. Differences of its forces gave the harmonic vibrations. Hirshfeld's charges and spins rest on spherical, spin-restricted Hartree–Fock atoms in their ground configurations, with fractional fillings.", "search": "A neutral's shapes, conformers and spins were searched with the learned potential OrbMol-v2, and then with DFT. Each ion was relaxed in its likely spins, first in def2-SVP, from the neutral's structure, from forms that the potential proposed and, with up to 8 atoms, from stretched and bent ones. It's the lowest form that any start reached, even if its bonds changed. Other isomers weren't searched for, and may lie lower.", "energies": "Differences of single points on those structures, with all electrons and scalar relativity (X2C), in x2c-TZVPPall with diffuse s, p and d functions (on H, x2c-TZVPall with a diffuse s). Each electronic state is the lowest found in ωB97X-D3(BJ), and the other methods start from it. Open shells are unrestricted, and so is a singlet where that was found to lower it. The main method is ωB97M-V, whose VV10 term is added after convergence, and B2GP-PLYP is a double hybrid. Each species has the spin that is lowest in ωB97M-V, unless all three other functionals put another lower. PBE0, and r²SCAN more so, tend to spread a hole or an extra electron too widely, which makes such ions too stable. An anion counts only if it holds its electron, in ωB97M-V and at its own structure, since the energy of one that doesn't depends on the basis.", "CCSD(T)": "On BHandHLYP's determinant of the same state, in x2c-QZVPPall with diffuse s to f functions (on H, x2c-TZVPPall with diffuse s and p). The empty orbitals are cut to the natural ones with fillings over about 10⁻⁴, and MP2 adds the rest. The valence is correlated, with the outer core of groups 1 to 12 and the filled d shell of groups 13 and 14. It isn't extrapolated to a complete basis.", "shared_terms": "Every method's value includes the same spin–orbit shift, from two-component X2C with Boettger's screening, in a split-valence basis, with 30% exact and 70% non-collinear Slater exchange, whose spin part is scaled where a transition metal's spin would otherwise change. In tests that scaling itself lowered a state by up to 0.14 eV (2% of an ionisation energy), and which states had it isn't recorded. The shift can also miss much of a degenerate level's lowering, which matters most in small radicals of heavy metals. Adiabatic values and thresholds are for 0 K, with the same unscaled zero-point energies. Vertical ones have none. An affinity is positive where the anion lies below the neutral.", "neutrals_whose_search_was_refined_in_PBE0-D3(BJ)_in_dft": ["MoCl5", "MoCl4"]}, "checks_against_measurements": ["On 24 measured vertical ionisation energies of transition metals' compounds (d⁰ and d¹⁰ halides and oxides, metallocenes and two carbonyls), ωB97M-V is off by a mean of 0.22 eV (2.3%), which passes the limit of 5% that was set beforehand, as do its trends. It had no case like this one, so this counts as unchecked.", "On 23 measured adiabatic ionisation energies of transition metals' compounds (small oxides, carbonyls, Cp compounds and three monofluorides), ωB97M-V is off by a mean of 0.22 eV (2.9%), which passes the limit of 5% that was set beforehand, as do its trends. It had no case like this one, so this counts as unchecked.", "On 36 measured adiabatic electron affinities of transition metals' compounds (mostly oxides and carbonyls, with only two halides), ωB97M-V is off by a mean of 0.20 eV (9.8%), which passes the limit of 12% that was set beforehand, as do its trends. It had no case like this one, so this counts as unchecked.", "On 14 measured vertical detachment energies (two thirds of them of metal halides' closed-shell anions), ωB97M-V is off by a mean of 0.13 eV (2.7%), but that is too few to judge. It gave no value for 1 more. Its mean signed error is -2.0%, and its largest is 0.22 eV. Its differences between related molecules are 17% off, and 5 of the 5 that are clearly not zero have the right sign. The other methods' mean errors are PBE0-D3(BJ) 11.1% on 14, r²SCAN-D4 15.0% on 14, B2GP-PLYP-D3(BJ) 5.4% on 14, CCSD(T) 1.2% on 14.", "On 16 measured thresholds of dissociative ionisation (of halomethanes, three hydrides and three carbonyls), ωB97M-V is off by a mean of 0.25 eV (2.1%), which passes the limit of 3% that was set beforehand, as do its trends. It had no case like this one, so this counts as unchecked.", "Vertical affinities and the other thresholds have no check of their own."], "check_of_the_search": "120 of these molecules, of up to 25 atoms, were drawn at random and calculated again from other starts, with twice the search. Of 63 main-group ones, 59 kept their ionisation energies and adiabatic affinity within 0.05 eV (about 0.5% of an ionisation energy), and in 1 a value changed by over 0.2 eV or only one search found the ion. Of 57 with a transition metal, 54 kept their ionisation energies and adiabatic affinity within 0.05 eV (about 0.5% of an ionisation energy), and in none a value changed by over 0.2 eV or only one search found the ion.", "check_in_a_second_code": "Psi4 1.11 repeated ωB97M-V's single points for 56 small molecules drawn at random, from its own first guess and with no search for the electronic state. Of 99 adiabatic ionisation energies and affinities, 88 agree within 0.02 eV (about 0.2% of an ionisation energy, or 1% of an affinity), and 9 differ by over 0.1 eV. In 8 of those Psi4's total energies are the higher, as they would be if it stopped in a higher state. The median difference is 0.3 meV. ", "doubts": ["Some of these results are doubtful; see the notes after them."], "ionisation": {"vertical_ionisation_energy": {"eV": {"ωB97M-V": 9.56, "PBE0-D3(BJ)": 9.25, "r²SCAN-D4": 8.87, "B2GP-PLYP-D3(BJ)": 8.86, "CCSD(T)": 9.17}, "agreement": "They agree on its sign, and span 0.70 eV (7% of ωB97M-V's).", "of_which_eV": {"spin–orbit": 0.02}}, "adiabatic_ionisation_energy": {"eV": {"ωB97M-V": 9.47, "PBE0-D3(BJ)": 9.17, "r²SCAN-D4": 8.88, "B2GP-PLYP-D3(BJ)": 8.88, "CCSD(T)": 9.16}, "agreement": "They agree on its sign, and span 0.59 eV (6% of ωB97M-V's).", "of_which_eV": {"zero-point": 0.01, "spin–orbit": 0.02}}, "the_ion's_relaxation_from_the_neutral's_structure_in_ωB97M-V_eV": -0.11, "the_orbital_that_is_emptied_in_ωB97M-V": {"percent_on": {"Mo 4d": 60, "Cl 3p": 37}, "rms_radius_Å": 1.7, "without_that_electron_it_is_a": "singlet"}}, "attachment": {"vertical_electron_affinity": {"eV": {"ωB97M-V": 3.99, "PBE0-D3(BJ)": 3.75, "r²SCAN-D4": 3.47, "B2GP-PLYP-D3(BJ)": 3.6, "CCSD(T)": 3.8}, "agreement": "They agree on its sign, and span 0.52 eV (13% of ωB97M-V's).", "of_which_eV": {"spin–orbit": -0.02}}, "adiabatic_electron_affinity": {"eV": {"ωB97M-V": 4.39, "PBE0-D3(BJ)": 4.1, "r²SCAN-D4": 3.89, "B2GP-PLYP-D3(BJ)": 3.98, "CCSD(T)": 4.2}, "agreement": "They agree on its sign, and span 0.50 eV (11% of ωB97M-V's).", "of_which_eV": {"zero-point": 0.02, "spin–orbit": -0.02}}, "anion's_vertical_detachment_energy": {"eV": {"ωB97M-V": 4.55, "PBE0-D3(BJ)": 4.24, "r²SCAN-D4": 3.92, "B2GP-PLYP-D3(BJ)": 4.07, "CCSD(T)": 4.3}, "agreement": "They agree on its sign, and span 0.63 eV (14% of ωB97M-V's).", "of_which_eV": {"spin–orbit": -0.05}}, "the_ion's_relaxation_from_the_neutral's_structure_in_ωB97M-V_eV": -0.38, "the_extra_electron's_orbital_in_the_relaxed_anion_in_ωB97M-V": {"percent_on": {"Mo 4d": 64, "Cl 3p": 33}, "rms_radius_Å": 1.7, "without_that_electron_it_is_a": "doublet"}}, "breaking": {"a_threshold_is": "The least energy that an electron has to bring, for two parts at rest in their lowest forms. An ion can appear later than that, since no barrier or rate of breaking is calculated, and attachment happens only at the molecule's resonances, which aren't calculated either. A negative threshold means that the step gives out energy. To break a bond into neutrals or an ion pair, an electron usually has to excite the molecule first, which can take several eV more than the energy given. Only the breaks that are listed were calculated, and another, such as one within a ligand or the loss of H2 or HX, may need less.", "breaks": [{"parts": [{"species": "MoCl4", "name": "molybdenum tetrachloride", "spins": {"MoCl4": "triplet", "MoCl4⁺": "doublet", "MoCl4⁻": "quartet"}, "in_ωB97M-V_eV": {"adiabatic ionisation energy": 8.97, "adiabatic electron affinity": 2.92}}, {"species": "Cl", "name": "chlorine atom", "spins": {"Cl": "doublet", "Cl⁺": "triplet", "Cl⁻": "singlet"}, "in_ωB97M-V_eV": {"adiabatic ionisation energy": 12.99, "adiabatic electron affinity": 3.59}}], "thresholds": [{"bond dissociation energy at 0 K": "MoCl5 → MoCl4 + Cl", "eV": {"ωB97M-V": 1.68, "PBE0-D3(BJ)": 1.85, "r²SCAN-D4": 2.08, "B2GP-PLYP-D3(BJ)": 2.01, "CCSD(T)": 1.85}, "agreement": "They agree on its sign, and span 0.40 eV (24% of ωB97M-V's).", "of_which_eV": {"zero-point": -0.05, "spin–orbit": -0.02}}, {"dissociative ionisation": "e⁻ + MoCl5 → MoCl4⁺ + Cl + 2 e⁻", "eV": {"ωB97M-V": 10.65, "PBE0-D3(BJ)": 10.66, "r²SCAN-D4": 10.69, "B2GP-PLYP-D3(BJ)": 10.62, "CCSD(T)": 10.65}, "agreement": "They agree on its sign, and span 0.07 eV (1% of ωB97M-V's).", "of_which_eV": {"zero-point": -0.03, "spin–orbit": -0.02}, "dissociation_energy_of_MoCl5⁺_into_these_in_ωB97M-V_eV": 1.19}, {"dissociative ionisation": "e⁻ + MoCl5 → MoCl4 + Cl⁺ + 2 e⁻", "eV": {"ωB97M-V": 14.67, "PBE0-D3(BJ)": 14.83, "r²SCAN-D4": 15.1, "B2GP-PLYP-D3(BJ)": 14.9, "CCSD(T)": 14.75}, "agreement": "They agree on its sign, and span 0.43 eV (3% of ωB97M-V's).", "of_which_eV": {"zero-point": -0.05, "spin–orbit": 0.0}, "dissociation_energy_of_MoCl5⁺_into_these_in_ωB97M-V_eV": 5.2}, {"dissociative attachment": "e⁻ + MoCl5 → MoCl4⁻ + Cl", "eV": {"ωB97M-V": -1.24, "PBE0-D3(BJ)": -0.84, "r²SCAN-D4": -0.43, "B2GP-PLYP-D3(BJ)": -0.65, "CCSD(T)": -0.98}, "agreement": "They agree on its sign, and span 0.81 eV (65% of ωB97M-V's).", "of_which_eV": {"zero-point": -0.08, "spin–orbit": -0.02}, "dissociation_energy_of_MoCl5⁻_into_these_in_ωB97M-V_eV": 3.15}, {"dissociative attachment": "e⁻ + MoCl5 → MoCl4 + Cl⁻", "eV": {"ωB97M-V": -1.91, "PBE0-D3(BJ)": -1.67, "r²SCAN-D4": -1.49, "B2GP-PLYP-D3(BJ)": -1.49, "CCSD(T)": -1.67}, "agreement": "They agree on its sign, and span 0.42 eV (22% of ωB97M-V's).", "of_which_eV": {"zero-point": -0.05, "spin–orbit": 0.02}, "dissociation_energy_of_MoCl5⁻_into_these_in_ωB97M-V_eV": 2.49}, {"ion pair": "e⁻ + MoCl5 → MoCl4⁺ + Cl⁻ + e⁻", "eV": {"ωB97M-V": 7.07, "PBE0-D3(BJ)": 7.14, "r²SCAN-D4": 7.12, "B2GP-PLYP-D3(BJ)": 7.11, "CCSD(T)": 7.12}, "agreement": "They agree on its sign, and span 0.07 eV (1% of ωB97M-V's).", "of_which_eV": {"zero-point": -0.03, "spin–orbit": 0.02}}]}], "notes": ["In ωB97M-V the lowest dissociative ionisation here is e⁻ + MoCl5 → MoCl4⁺ + Cl + 2 e⁻, at 10.65 eV. It's the lowest in the other methods too.", "In ωB97M-V the lowest dissociative attachment here is e⁻ + MoCl5 → MoCl4 + Cl⁻, at -1.91 eV. It's the lowest in the other methods too."]}, "structures": [{"species": "MoCl5", "spin": "doublet", "⟨S²⟩_in_ωB97M-V": 0.76, "in_ωB97X-D3(BJ)": {"parts": [{"part": "Mo", "count": 1, "Hirshfeld_charge_e": 0.66, "Hirshfeld_spin": 0.8}, {"part": "Cl", "count": 2, "distances_Å": {"Mo–Cl": 2.226}, "Hirshfeld_charge_e": -0.12, "Hirshfeld_spin": 0.04}, {"part": "Cl", "count": 2, "distances_Å": {"Mo–Cl": 2.279}, "Hirshfeld_charge_e": -0.19, "Hirshfeld_spin": 0.07}, {"part": "Cl", "count": 1, "distances_Å": {"Mo–Cl": 2.187}, "Hirshfeld_charge_e": -0.05, "Hirshfeld_spin": -0.01}], "angles_degrees": {"Cl–Mo–Cl": [88, 95, 119, 121, 170]}, "zero_point_energy_eV": 0.192, "harmonic_wavenumbers_cm⁻¹": "29 80 150 172 174 188 196 339 412 423 453 474", "atoms_Å": "Mo 0.000 0.000 0.000; Cl -1.696 -0.020 -1.442; Cl -1.310 -1.218 1.412; Cl 0.144 1.538 1.603; Cl 1.560 -1.524 -0.160; Cl 1.038 1.484 -1.384"}}, {"species": "MoCl5⁺", "spin": "singlet", "spins_relaxed": ["singlet", "triplet"], "starts_relaxed": {"by the learned potential": 36, "by DFT": 15}, "in_ωB97X-D3(BJ)": {"parts": [{"part": "Mo", "count": 1, "Hirshfeld_charge_e": 0.8}, {"part": "Cl", "count": 3, "distances_Å": {"Mo–Cl": 2.174}, "Hirshfeld_charge_e": 0.06}, {"part": "Cl", "count": 2, "distances_Å": {"Mo–Cl": 2.219}, "Hirshfeld_charge_e": 0.01}], "angles_degrees": {"Cl–Mo–Cl": [90, 120, 180]}, "zero_point_energy_eV": 0.204, "harmonic_wavenumbers_cm⁻¹": "32 37 157 158 204 219 220 365 461 464 487 488", "atoms_Å": "Mo 0.000 0.000 0.000; Cl -1.666 0.011 -1.397; Cl -1.147 -1.321 1.365; Cl 0.117 1.514 1.556; Cl 1.545 -1.523 -0.158; Cl 1.160 1.310 -1.364"}}, {"species": "MoCl5⁻", "spin": "triplet", "⟨S²⟩_in_ωB97M-V": 2.01, "spins_relaxed": ["singlet", "triplet"], "electronic_energies_of_other_low_spins_over_this_one_eV": {"singlet": {"ωB97M-V": 0.36, "PBE0-D3(BJ)": 0.36, "r²SCAN-D4": 0.38, "B2GP-PLYP-D3(BJ)": 0.37, "note": "This is a mixture of spins (⟨S²⟩ is 1.00 in ωB97M-V), so the pure singlet's gap may differ much. It's probably about twice as large."}}, "starts_relaxed": {"by the learned potential": 36, "by DFT": 14}, "in_ωB97X-D3(BJ)": {"parts": [{"part": "Mo", "count": 1, "Hirshfeld_charge_e": 0.51, "Hirshfeld_spin": 1.63}, {"part": "Cl", "count": 3, "distances_Å": {"Mo–Cl": 2.263}, "Hirshfeld_charge_e": -0.24, "Hirshfeld_spin": 0.05}, {"part": "Cl", "count": 2, "distances_Å": {"Mo–Cl": 2.38}, "Hirshfeld_charge_e": -0.39, "Hirshfeld_spin": 0.11}], "angles_degrees": {"Cl–Mo–Cl": [90, 120, 180]}, "zero_point_energy_eV": 0.172, "harmonic_wavenumbers_cm⁻¹": "78 79 148 149 151 151 152 297 336 378 424 424", "atoms_Å": "Mo 0.000 0.000 0.000; Cl -1.706 -0.013 -1.487; Cl -1.255 -1.404 1.456; Cl 0.086 1.591 1.606; Cl 1.617 -1.578 -0.119; Cl 1.262 1.400 -1.454"}}], "notes_on_the_results": {"doubts": ["ωB97M-V is 0.39 eV from CCSD(T) for the vertical ionisation energy, so the main value is unsure.", "CCSD(T) is unsure, since its triples move it by 0.87 eV for e⁻ + MoCl5 → MoCl4⁻ + Cl (and over 0.6 eV for the vertical ionisation energy and 1 more threshold)."]}, "run_times": ["ωB97X-D3(BJ) relaxations of a neutral species, with its vibrations, and its single points in four functionals and with spin–orbit coupling, and its ions at that structure, its Hartree–Fock orbitals and its dipole in small fields, in PySCF, 2 runs (5 to 6 atoms): 1,168 to 1,375 s each on 8 vCPUs (AMD EPYC, Intel Xeon).", "CCSD(T) in a quadruple-zeta basis, in PySCF, 6 runs (6 atoms): 596 to 7,882 s each on 32 vCPUs (AMD EPYC, Intel Xeon).", "search over the ions' shapes, conformers and spins, with the learned potential OrbMol-v2, 2 runs (5 to 6 atoms): 22 to 33 s each on 4 vCPUs (AMD EPYC).", "ωB97X-D3(BJ) relaxations of a cation, with its vibrations, and its single points in four functionals and with spin–orbit coupling, in PySCF, 2 runs (5 to 6 atoms): 556 to 2,160 s each on 8 vCPUs (AMD EPYC).", "ωB97X-D3(BJ) relaxations of an anion, with its vibrations, and its single points in four functionals and with spin–orbit coupling, in PySCF, 2 runs (5 to 6 atoms): 1,162 to 1,969 s each on 8 vCPUs (AMD EPYC).", "CCSD(T) in a quadruple-zeta basis, in PySCF, 6 runs (5 atoms): 1,233 to 4,319 s each on 16 vCPUs (AMD EPYC, Intel Xeon).", "ωB97X-D3(BJ) relaxations of a neutral species, with its vibrations, and its single points in four functionals and with spin–orbit coupling, and its ions at that structure, its Hartree–Fock orbitals and its dipole in small fields, in PySCF (1 atoms): 20 s on 4 vCPUs (AMD EPYC).", "CCSD(T) in a quadruple-zeta basis, in PySCF, 3 runs (1 atoms): 6 to 10 s each on 4 vCPUs (AMD EPYC).", "ωB97X-D3(BJ) relaxations of a cation, with its vibrations, and its single points in four functionals and with spin–orbit coupling, in PySCF (1 atoms): 14 s on 4 vCPUs (AMD EPYC).", "ωB97X-D3(BJ) relaxations of an anion, with its vibrations, and its single points in four functionals and with spin–orbit coupling, in PySCF (1 atoms): 13 s on 4 vCPUs (AMD EPYC)."]}